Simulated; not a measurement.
{"formula": "Ti3Al2Sn", "space_group": "Cmmm", "property": "magnetic moments under pressure", "method": {"name": "r²SCAN, from cells of slightly less and more volume with the shape and atoms relaxed, at 0 K", "program": "dft", "known_error": "In our tests of r²SCAN on three strongly magnetic metals, the net moment's fall with pressure was within 12% of the measured one in two of them, but three times too small in YFe₂, and in 29 crystals whose d ln m/d ln V was 1 or more, another meta-GGA found no magnetic order in half, and typically differed by a factor of two in the rest."}, "notes": ["The values leave out spin–orbit coupling."], "caution": "The crystal's structure or ground state is in some doubt; see the notes after the results.", "structure": {"cell": {"a": 4.052, "b": 12.19, "c": 4.137}, "sites": [["Ti", "2a", 0, 0, 0], ["Ti", "4i", 0, 0.3304, 0], ["Al", "4j", 0, 0.1732, 0.5], ["Sn", "2c", 0.5, 0, 0.5]], "relaxed_in": "r²SCAN", "starting_structure": "a calculated one from the Alexandria database"}, "values": {"log_moment_slope_with_log_volume": 7.11, "hydrostatic_bulk_modulus_GPa": 113}, "ground_state": {"method": "r²SCAN", "program": "dft", "energy_above_hull_meV_per_atom": 38, "magnetic_order": "antiferromagnetic", "kind_of_order_is_decided_in_this_method": false}, "notes_on_the_results": {"notes": ["With 2% less and more volume (steps of 0.02 in ln V), and the shape and atoms relaxed, in the same magnetic order, the pressure changes by +2.36 and −2.16 GPa, which is a bulk modulus of 113 GPa. Each 1% of volume changes a by 0.33%, b by 0.34% and c by 0.33%.", "The integral of the spin density's size, which is 0.29 μB per atom, changes by −14.36% when squeezed and by +14.06% when stretched, so d ln m/d ln V is 7.11.", "The remaining notes are on the crystal's structure and ground state.", "The magnetic order is undecided, since the lowest states are too close to rank with confidence. Only some starts reach its moments, and DFT often gives such a metal moments that the real one lacks, so this one's may not be real."]}, "run_times": {"this_property": ["r²SCAN relaxation in a fixed cell, 6 runs (12 atoms, 432 k-points, spin-polarised): from 16 s (2 steps) to 44 s (1 step) on 16 vCPUs, summing to 2.8 min."]}}